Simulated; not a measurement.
{"formula": "C6H14Cl4N4", "space_group": "Pnnm", "property": "orbital make-up of the electronic states", "method": {"name": "r²SCAN+rVV10, with Löwdin's projections of the states", "program": "our DFT code", "known_error": "In our tests on 61 crystals, our DFT code and VASP agreed within 0.05 eV on a centre and 1 point on a share nine times in ten, but another choice of orbitals often changes a share by 10 to 60% of itself, and typically moves a centre by 0.1 eV, or by 0.3 for an early metal's d and 0.7 for a metal's p."}, "notes": ["Our DFT code projects the states on free atoms' orbitals, made orthogonal by Löwdin's method, and our own script averages over energy, so counts and shares are approximate.", "A shell's centre is the mean energy of the middle 80% of its filled states, over all its element's atoms, and its marks are the means around their 10% and 90% points. Its count includes its share of the bonds, so a formally empty shell has one too.", "Energies are from the valence-band top, and states are counted down to −12 eV. A shell may have gaps between its marks, so its centre is a mean and needn't be a level. Weight in a distant band can pull a mark far out, and the centre too.", "The shares of the highest filled and the lowest empty state are means over any states that are degenerate with them. Those within 0.3 eV can differ, since a flatter band nearby can outweigh that state.", "The rest of the states lies in shells that aren't named, such as most elements' outer s, or in no orbital, as between the atoms.", "The remaining notes are on the crystal's structure and ground state.", "In a crystal of molecules, the gap in r²SCAN+rVV10 was typically 35 to 45% narrower than by G₀W₀ in our tests."], "caution": "Some of these results are doubtful; see the notes after them.", "values": {"filled_shells": {"C 2p": {"electrons_per_atom": 2.6, "centre_eV": -5.27, "lower_mark_eV": -10.2, "upper_mark_eV": -1.1}, "H 1s": {"electrons_per_atom": 0.5, "centre_eV": -7.22, "lower_mark_eV": -9.4, "upper_mark_eV": -3.5}, "N 2p": {"electrons_per_atom": 3.9, "centre_eV": -7.77, "lower_mark_eV": -9.7, "upper_mark_eV": -4.3}, "Cl 3p": {"electrons_per_atom": 5.7, "centre_eV": -1.02, "lower_mark_eV": -1.8, "upper_mark_eV": -0.2}}, "shares_within_0.3_eV_of_the_valence_band_top_percent": {"Cl 3p": 81, "C 2p": 15, "N 2p": 3, "H 1s": 1, "the rest": 1}, "shares_within_0.3_eV_of_the_conduction_band_bottom_percent": {"C 2p": 87, "H 1s": 5, "Cl 3p": 2, "the rest": 5}, "shares_of_the_highest_filled_state_percent": {"Cl 3p": 91, "C 2p": 6, "N 2p": 2, "the rest": 1}, "shares_of_the_lowest_empty_state_percent": {"C 2p": 86, "H 1s": 6, "Cl 3p": 2, "the rest": 7}}, "structure": {"cell": {"a": 7.956, "b": 9.686, "c": 7.27}, "sites": [["C", "4e", 0, 0, 0.1893], ["C", "8h", 0.1366, 0.0536, 0.0954], ["H", "4e", 0, 0, 0.3381], ["H", "8h", 0.1217, 0.6389, 0.3646], ["H", "8h", 0.1896, 0.5281, 0.1977], ["H", "8h", 0.23, 0.1884, 0.2854], ["N", "8h", 0.2267, 0.6055, 0.2928], ["Cl", "4g", 0.1706, 0.384, 0], ["Cl", "4g", 0.3961, 0.8013, 0]], "relaxed_in": "r²SCAN+rVV10", "starting_structure": "a measured one from the Crystallography Open Database"}, "ground_state": {"method": "r²SCAN+rVV10", "program": "our DFT code", "energy_above_hull_meV_per_atom": 131, "magnetic_order": "none"}, "notes_on_the_results": {"notes": ["What a shell has below the lowest energy that is counted, as in the 2s bands of N, O and F, is left out, so its count can be short. That limit may run through a band here, so the marks and centres of C 2p may depend on it."]}, "run_times": {"this_property": ["Our DFT code, r²SCAN+rVV10 single point with density of states (56 atoms, 48 k-points, 336-point k-mesh for the density of states): 1.7 min on 16 vCPUs (Intel Xeon)."]}}